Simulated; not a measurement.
{"formula": "BaZnS2", "space_group": "Pnma", "property": "lattice thermal conductivity", "of": {"temperature_K": 300}, "method": {"name": "the phonons' Boltzmann equation with three-phonon, four-phonon and isotope scattering, and wave-like tunnelling between branches, on forces from r²SCAN+rVV10", "program": "The DFT code, phono3py 4.13 and FourPhonon 1.3, with our own scripts for the force constants", "known_error": "In our test of r²SCAN near 300 K on 7 crystals with such strongly damped phonons, it was typically a factor of 1.4 from the measured value, and mostly too low."}, "notes": ["The crystal is taken as perfectly ordered, and any mixing of its elements on one kind of site, as in a solid solution, would usually lower the conductivity, and greatly if their masses differ widely.", "The conductivity is a mean over directions, for the perfect lattice as it is at 0 K, whether or not that survives to this temperature.", "The force constants were fitted to the forces in 86 randomly displaced supercells, with Born charges found by perturbation theory with r²SCAN.", "The strongest bonds set the cubic forces' share, which says little of a loosely held atom.", "The carriers' medians are weighted by the heat that each mode carries, and that of the free path needn't be the product of the other two. These medians follow whichever modes still carry the heat, so more scattering can raise them.", "Branches are counted from the lowest at each wavevector.", "The phonons' mesh has 455 wavevectors, and a listed mode's share of the heat is that of all its equivalent wavevectors together. The modes nearest Γ also stand for the longer waves that the mesh misses, so their shares, and those of the lowest frequencies, depend on the mesh. The four-phonon rates are sampled at random, so the lifetime and share of a mode that is scattered mostly that way can be far off.", "Tunnelling between branches is in the conductivity, and is left out of the shares of the heat and of the medians.", "An element's sites are numbered in the order in which the structure lists them.", "Wavevectors q are in the reciprocal axes of the conventional cell.", "The remaining notes are on the crystal's structure and ground state.", "The gap in r²SCAN+rVV10 is typically 20 to 30% too narrow, by our tests."], "caution": "Some of these results are doubtful; see the notes after them.", "values": {"conductivity_W_per_m_K": 1.4, "conductivity_by_axis_W_per_m_K": {"a": 1.1, "b": 2.0, "c": 1.2}, "isotopically_pure_conductivity_W_per_m_K": 1.4, "conductivity_in_100_nm_grains_W_per_m_K": 1.2, "conductivity_by_axis_within_one_100_nm_grain_W_per_m_K": {"a": 0.95, "b": 1.8, "c": 0.95}, "frequency_below_which_heat_is_carried_in_100_nm_grains_cm-1": {"50%": 73, "90%": 203}, "percent_of_heat_by_the_lowest_three_branches_in_100_nm_grains": 25, "lattice_thermal_diffusivity_mm2_per_s": 0.89, "isochoric_heat_capacity_MJ_per_m3_K": 1.59, "heat_carriers": {"median_free_path_nm": 5.4, "median_speed_km_per_s": 1.9, "median_lifetime_ps": 3.3, "percent_of_heat_capacity_that_carries_half_the_heat": 3.0}, "frequency_below_which_heat_is_carried_cm-1": {"50%": 65, "90%": 187}, "percent_of_heat_by_frequency_cm-1": {"0 to 50": 39, "50 to 100": 34, "100 to 150": 13, "150 to 200": 5, "200 to 250": 1, "250 to 300": 3, "over 300": 5}, "percent_of_heat_by_branch": {"1": 8, "2": 12, "3": 10, "4": 8, "5": 7, "6": 3, "7 to 48": 52}, "modes_that_carry_the_most_heat": [{"branch": 4, "at": "q = (0, 0, 1/5)", "equivalent_wavevectors": 2, "frequency_cm-1": 22, "speed_km_per_s": 4.5, "lifetime_ps": 26, "percent_of_heat": 2.7}, {"branch": 5, "at": "q = (0, 1/13, 1/5)", "equivalent_wavevectors": 4, "frequency_cm-1": 42, "speed_km_per_s": 5.0, "lifetime_ps": 7.9, "percent_of_heat": 2.4}, {"branch": 2, "at": "q = (0, 0, 1/5)", "equivalent_wavevectors": 2, "frequency_cm-1": 16, "speed_km_per_s": 3.2, "lifetime_ps": 42, "percent_of_heat": 2.2}, {"branch": 3, "at": "q = (0, 1/13, 2/5)", "equivalent_wavevectors": 4, "frequency_cm-1": 29, "speed_km_per_s": 2.6, "lifetime_ps": 33, "percent_of_heat": 2.1}, {"branch": 2, "at": "q = (1/7, 0, 1/5)", "equivalent_wavevectors": 4, "frequency_cm-1": 22, "speed_km_per_s": 2.7, "lifetime_ps": 18, "percent_of_heat": 1.7}, {"branch": 7, "at": "q = (0, 1/13, 2/5)", "equivalent_wavevectors": 4, "frequency_cm-1": 57, "speed_km_per_s": 4.4, "lifetime_ps": 8.9, "percent_of_heat": 1.6}, {"branch": 1, "at": "q = (1/7, 0, 0)", "equivalent_wavevectors": 2, "frequency_cm-1": 13, "speed_km_per_s": 1.9, "lifetime_ps": 51, "percent_of_heat": 1.5}, {"branch": 2, "at": "q = (1/7, 1/13, 0)", "equivalent_wavevectors": 4, "frequency_cm-1": 24, "speed_km_per_s": 2.7, "lifetime_ps": 14, "percent_of_heat": 1.4}], "heat_capacity_weighted_anharmonic_linewidth_percent_of_frequency": 4.2, "cubic_forces_at_classical_thermal_displacements_percent_of_harmonic": 23, "four_phonon_percent_of_heat_carrying_phonons_scattering": 22, "tunnelling_percent_of_conductivity": 13}, "structure": {"cell": {"a": 7.008, "b": 4.023, "c": 13.862}, "sites": [["Ba", "4c", 0.2316, 0.25, 0.1272], ["Zn", "4c", 0.2569, 0.25, 0.8617], ["S", "4c", 0.0125, 0.25, 0.7454], ["S", "4c", 0.2553, 0.25, 0.4494]], "relaxed_in": "r²SCAN+rVV10", "starting_structure": "a calculated one from the Open Quantum Materials Database"}, "ground_state": {"method": "r²SCAN+rVV10", "program": "dft", "energy_above_hull_meV_per_atom": 27, "magnetic_order": "none"}, "notes_on_the_results": {"notes": ["The conductivity would be 40% higher without four-phonon scattering, and 1% lower in the relaxation-time approximation.", "Our own correction for the longest sound waves, which phono3py's mesh samples poorly, gives 7% of the conductivity.", "The grains' walls are taken to scatter every phonon. The conductivity in grains includes 0.19 W/(m K) of tunnelling, which was calculated again with the walls' scattering added to the modes' widths. The values by axis within one grain include tunnelling.", "Tunnelling isn't calculated again for the mean values without four-phonon scattering and with one isotope of each element, but is held at 0.19 W/(m K).", "By the fitted force constants, the lowest optical mode at Γ is 17 cm⁻¹, moving the atoms mostly along a, with 78% of its kinetic energy on Ba and 14% on S (13% on S1); and the lowest mode of the waves that double the cell, at q = (0, 0, 1/2), is 16 cm⁻¹, moving the atoms mostly along a, with 74% of its kinetic energy on Ba, 13% on S (13% on S1) and 13% on Zn. Under 40 cm⁻¹ the fit can be off by tens of cm⁻¹, and can hide a weak instability. A mode can be low because its atoms are heavy, so these shares needn't show which atom is held most loosely.", "At 300 K its phonons are strongly damped. Heat then also shifts their frequencies, which is left out, and can change the value by a third or more.", "A separate calculation of its harmonic spectrum, by frozen waves, found no imaginary mode at its own wavevectors."]}, "run_times": {"this_property": ["Drawing of randomly displaced supercells: 2 s on 4 vCPUs (AMD EPYC).", "r²SCAN+rVV10 single point, 31 runs: from 17 s (48 atoms, 2×2×2 k-mesh) to 3.1 min (48 atoms, 18 k-points) on 4 vCPUs, summing to 28 min.", "r²SCAN+rVV10 single point, 59 runs: from 8 s (80 atoms, 2 k-points) to 42 s (80 atoms, 16 k-points) on 16 vCPUs, summing to 19 min.", "r²SCAN DFPT permittivity and Born charges with their ground state (16 atoms, 48 k-points, further k-points of its own for the field's response): 26 s on 16 vCPUs (AMD EPYC).", "phono3py and FourPhonon, phonon Boltzmann transport with three-phonon scattering and randomly sampled four-phonon processes, after a fit of force constants to given forces (16 atoms, 455 three-phonon q-points): 2.8 min on 16 vCPUs (Intel Xeon).", "Together these used 7.8 vCPU-hours."]}}